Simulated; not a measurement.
{"material": "amorphous SiO₂/largely crystalline HfO₂ with an oxide layer of 75% Sm and 25% Al", "family": "dipole layers between amorphous silica and largely crystalline hafnia", "design": {"dopant": "Sm", "codopant": "Al", "share": 25}, "added_cations_1e14_per_cm2": {"Al": 1.81, "Sm": 5.44}, "method": "Learned potentials made this structure. NEP89 quenched the two films, and PET-MAD relaxed them, and then, with every mass set to 25 u, melted the middle of the stack at 5000 K, held it at 3200 K for 4.5 ps, cooled it to 1400 K in 9 ps and then to 100 K, and relaxed it. r²SCAN in our DFT code at 500 eV (PAW, Γ point, dipole correction) then relaxed it for up to 12 steps, towards 0.12 eV/Å. Atoms tagged 0 stayed where the potentials put them, and those tagged 2 moved as one body. The undoped stacks' and crystalline oxides' values were calculated beforehand in our DFT code, with the same PAW files. A threshold shift is the vacuum step of a blank, which is the same stack with a layer of HfO₂, less this stack's. The learned potential is poor for open 4f shells, so it melted Y in place of Sm, and only the DFT relaxation tells the two apart. There Sm is trivalent, with its 4f electrons held in the core, so their levels are left out of the gap.", "check_against_measurements": "This method missed its check: for six elements, differences between mean shifts were 0.32 V off, where 0.25 was allowed and predicting no change gives 0.44. That supports a large change's direction, and not its size. The other quantities are unchecked. Measured with Al alone, in other stacks: +40 mV for each 10¹⁴/cm² (Suarez-Segovia et al., IEEE Electron Device Letters), and +0.12 V for 0.56 nm of its oxide (Zheng et al., IEEE Transactions on Electron Devices, 2022). No measured shift was compared for Sm.", "limits": "There is no silicon channel, gate metal or fixed charge, and the layer was put at the interface by hand. The potentials have no explicit long-range electrostatics. PET-MAD's energies favour large dipoles more than r²SCAN's do, so it probably exaggerates differences between layers. The slab's free faces can set its gap. The melt's height is fixed by an assumed volume for each oxide, which the added thickness mostly repeats.", "note": "This is one small glass. Its step scatters from glass to glass by 0.6 to 1.2 V, depending on the layer, so only the mean of many is a prediction. A state's shares are as our DFT code divides it among the atoms, and another division would give other shares.", "caution": "Some of these results are doubtful; see the notes after them.", "zero_of_the_shifts": "The blank only adds HfO₂ to HfO₂, which should shift nothing, yet its vacuum step lies 0.26 ± 0.05 V from that of the stack with no layer, for an unknown cause. So the zero of these shifts is unsure by about that much, and those from the blank were mostly more negative than the measured ones.", "threshold_shift_of_all_cells_V": {"mean": -0.41, "standard_error": 0.08, "cells": 128, "mean_from_the_stack_with_no_layer": -0.145}, "r2SCAN": {"vacuum_step_hafnia_less_silica_eV": -1.122, "slab_gap_eV": 4.147, "highest_filled_state_shares": {"Si": 0.0, "O": 0.95, "Hf": 0.02, "Sm": 0.02, "Al": 0.0}, "lowest_empty_state_shares": {"Si": 0.0, "O": 0.42, "Hf": 0.55, "Sm": 0.03, "Al": 0.0}, "threshold_shift_V": -0.795, "largest_force_left_eV_per_angstrom": 0.095, "dopants": {"Al": {"effective_coordination_number": 3.95, "oxygen_bond_angstrom": 1.747, "share_of_its_oxygens_on_Si": 0.38, "share_of_its_oxygens_on_Hf": 0.62}, "Sm": {"effective_coordination_number": 5.57, "oxygen_bond_angstrom": 2.35, "share_of_its_oxygens_on_Si": 0.3, "share_of_its_oxygens_on_Hf": 0.7}}, "Si_O_Si_bridges": 44, "oxygens_on_one_Si": 8, "O_O_bonds": 0}, "structure_from_the_learned_potentials": {"cell_angstrom": [10.5, 10.5, 29.0], "elements": "Si Si O O Si O Si O O O O O Si O O O Si O O O O Si O O Si O O O O O Si O O O O O O Si O O Si O O O Si O O O O O O Si O Si O O O Si O Si Si O Si Si Si Si Si O Si O Si O O O O Hf O Hf O O Hf O O Hf Hf Hf O Hf Hf O Hf O O O O O O O O Hf Hf O O O Hf Hf O Hf O O O O O Hf O O Hf Hf O O O Hf O O O O O Hf O O O Hf Hf O O O O Hf Hf Hf O O O O Sm O O Sm Sm O O Sm Al O Sm O Sm O O O O O O Al", "tags": "11101100101010010100111100111001100011101110011100100000011110100000011022212222111112112111122221212221221222112112221111211121112221221121212111111111111111111111", "positions_angstrom": [[10.183, 7.032, 11.51], [0.555, 3.946, 11.686], [9.671, 7.372, 10.003], [8.092, 8.083, 7.703], [0.168, 2.648, 9.021], [4.841, 6.765, 12.206], [3.524, 4.917, 7.728], [3.116, 3.634, 6.784], [2.284, 9.835, 10.536], [4.098, 6.416, 5.237], [5.002, 2.925, 11.234], [0.769, 2.7, 5.807], [1.572, 9.501, 11.95], [2.774, 8.664, 6.207], [2.64, 6.227, 7.37], [7.0, 1.528, 10.026], [5.498, 5.743, 5.869], [0.087, 5.496, 11.915], [1.29, 6.825, 5.281], [4.812, 10.078, 5.801], [4.403, 8.39, 10.18], [4.811, 3.518, 9.686], [9.083, 7.564, 12.492], [4.631, 0.388, 10.618], [6.309, 0.128, 5.995], [5.06, 5.32, 7.375], [1.812, 2.888, 14.832], [3.281, 5.2, 14.305], [3.505, 4.403, 9.285], [6.863, 2.955, 7.438], [2.055, 2.389, 6.764], [4.972, 2.207, 8.75], [2.414, 9.372, 13.322], [10.346, 6.828, 7.622], [1.585, 2.335, 8.322], [8.13, 5.674, 8.716], [1.515, 7.287, 15.362], [7.313, 10.129, 12.576], [6.291, 0.938, 12.566], [6.619, 6.899, 5.813], [9.905, 1.177, 11.515], [10.071, 1.406, 9.899], [6.54, 6.977, 10.142], [3.594, 10.123, 8.236], [2.75, 7.057, 5.976], [7.45, 4.952, 11.555], [6.078, 4.433, 9.495], [6.483, 8.951, 11.814], [6.418, 1.572, 5.236], [9.166, 7.465, 5.381], [8.581, 0.314, 11.836], [3.431, 10.082, 6.629], [10.021, 4.987, 5.87], [7.791, 7.989, 6.096], [2.642, 0.963, 6.266], [6.151, 4.342, 5.262], [6.517, 0.387, 7.58], [2.838, 3.639, 13.853], [1.083, 7.9, 11.797], [3.734, 9.817, 9.821], [5.721, 1.436, 11.126], [9.66, 3.036, 7.791], [7.152, 5.47, 10.06], [9.029, 7.041, 8.542], [10.364, 6.546, 6.011], [6.956, 3.012, 5.805], [6.589, 1.735, 8.465], [8.534, 3.008, 5.408], [9.867, 3.431, 6.216], [0.512, 3.838, 10.061], [5.57, 7.766, 11.135], [7.341, 9.453, 5.542], [5.945, 7.443, 23.758], [8.337, 9.192, 21.751], [3.137, 0.442, 23.706], [10.409, 2.273, 19.245], [5.616, 2.193, 21.947], [9.754, 0.439, 22.236], [5.944, 0.443, 23.759], [3.088, 9.194, 21.749], [5.07, 9.268, 16.544], [6.978, 6.976, 19.537], [9.752, 4.071, 20.136], [6.917, 2.302, 19.661], [6.991, 5.934, 16.128], [7.088, 9.192, 23.336], [7.011, 4.417, 19.53], [8.639, 5.703, 19.427], [4.503, 7.443, 22.232], [0.146, 8.728, 17.234], [6.942, 9.089, 19.82], [5.456, 2.188, 18.314], [10.407, 0.371, 20.006], [5.616, 5.692, 21.946], [3.087, 2.194, 21.749], [0.695, 0.439, 23.762], [3.087, 5.696, 21.75], [1.245, 4.979, 16.531], [8.385, 3.944, 23.71], [1.676, 5.547, 19.824], [1.84, 5.69, 23.337], [5.944, 3.944, 23.76], [0.365, 9.191, 21.949], [3.216, 5.783, 18.712], [7.09, 5.692, 23.337], [1.84, 2.19, 23.336], [4.058, 7.979, 15.176], [7.089, 2.192, 23.337], [0.695, 3.941, 23.764], [3.136, 3.942, 23.705], [9.462, 7.497, 20.214], [8.6, 5.676, 17.329], [8.337, 2.194, 21.752], [0.005, 6.625, 16.601], [6.701, 8.021, 16.392], [3.137, 7.443, 23.708], [9.752, 7.44, 22.237], [4.504, 3.944, 22.232], [8.421, 9.389, 18.578], [4.537, 3.913, 20.15], [1.753, 3.527, 19.581], [10.425, 8.964, 19.255], [0.365, 5.691, 21.95], [1.661, 8.03, 19.735], [8.533, 2.05, 18.663], [6.456, 0.249, 16.205], [0.364, 2.191, 21.952], [3.54, 2.462, 19.12], [9.065, 7.423, 15.384], [3.394, 0.512, 19.633], [0.696, 7.44, 23.761], [1.841, 9.189, 23.336], [9.753, 3.94, 22.238], [3.789, 0.27, 15.98], [8.386, 7.443, 23.711], [8.386, 0.441, 23.709], [6.579, 0.459, 20.348], [3.418, 8.998, 19.427], [4.504, 0.444, 22.234], [5.334, 5.71, 19.353], [5.615, 9.193, 21.946], [3.148, 8.56, 17.477], [8.337, 5.695, 21.752], [4.529, 7.46, 20.205], [8.242, 9.48, 16.368], [10.104, 2.676, 12.176], [0.518, 0.189, 12.154], [5.1, 2.126, 15.988], [5.913, 4.716, 13.185], [7.777, 9.434, 13.975], [6.926, 6.424, 14.136], [2.108, 9.413, 15.692], [1.626, 3.24, 16.525], [2.03, 3.812, 12.391], [3.007, 7.193, 13.406], [3.287, 3.048, 17.184], [3.255, 6.157, 16.497], [0.207, 6.109, 18.62], [0.646, 2.116, 17.452], [5.378, 5.821, 17.343], [5.384, 9.272, 18.566], [6.393, 4.148, 15.329], [4.31, 2.956, 13.881], [8.148, 7.643, 13.891]]}, "structure_after_r2SCAN": {"cell_angstrom": [10.5, 10.5, 29.0], "elements": "Si Si O O Si O Si O O O O O Si O O O Si O O O O Si O O Si O O O O O Si O O O O O O Si O O Si O O O Si O O O O O O Si O Si O O O Si O Si Si O Si Si Si Si Si O Si O Si O O O O Hf O Hf O O Hf O O Hf Hf Hf O Hf Hf O Hf O O O O O O O O Hf Hf O O O Hf Hf O Hf O O O O O Hf O O Hf Hf O O O Hf O O O O O Hf O O O Hf Hf O O O O Hf Hf Hf O O O O Sm O O Sm Sm O O Sm Al O Sm O Sm O O O O O O Al", "tags": "11101100101010010100111100111001100011101110011100100000011110100000011022212222111112112111122221212221221222112112221111211121112221221121212111111111111111111111", "positions_angstrom": [[10.134, 7.186, 11.487], [0.511, 4.105, 11.625], [9.641, 7.47, 9.973], [8.092, 8.083, 7.703], [0.18, 2.712, 9.012], [4.882, 6.87, 12.152], [3.524, 4.917, 7.728], [3.116, 3.634, 6.784], [2.189, 9.974, 10.456], [4.098, 6.416, 5.237], [4.946, 2.984, 11.207], [0.769, 2.7, 5.807], [1.497, 9.709, 11.892], [2.774, 8.664, 6.207], [2.64, 6.227, 7.37], [6.955, 1.548, 10.033], [5.498, 5.743, 5.869], [0.092, 5.663, 11.867], [1.29, 6.825, 5.281], [4.812, 10.078, 5.801], [4.326, 8.463, 10.202], [4.799, 3.559, 9.666], [9.013, 7.71, 12.444], [4.55, 0.462, 10.615], [6.309, 0.128, 5.995], [5.06, 5.32, 7.375], [1.698, 3.071, 14.775], [3.129, 5.365, 14.256], [3.485, 4.432, 9.282], [6.863, 2.955, 7.438], [2.055, 2.389, 6.764], [4.973, 2.249, 8.729], [2.391, 9.632, 13.222], [10.346, 6.828, 7.622], [1.585, 2.335, 8.322], [8.13, 5.674, 8.716], [1.396, 7.584, 15.324], [7.253, 10.27, 12.501], [6.207, 1.039, 12.553], [6.619, 6.899, 5.813], [9.842, 1.364, 11.506], [10.045, 1.509, 9.898], [6.516, 7.059, 10.058], [3.594, 10.123, 8.236], [2.75, 7.057, 5.976], [7.522, 5.085, 11.516], [6.053, 4.498, 9.524], [6.484, 9.088, 11.683], [6.418, 1.572, 5.236], [9.166, 7.465, 5.381], [8.533, 0.497, 11.835], [3.431, 10.082, 6.629], [10.021, 4.987, 5.87], [7.791, 7.989, 6.096], [2.642, 0.963, 6.266], [6.151, 4.342, 5.262], [6.517, 0.387, 7.58], [2.74, 3.808, 13.793], [0.986, 8.117, 11.776], [3.669, 9.887, 9.821], [5.647, 1.503, 11.106], [9.66, 3.036, 7.791], [7.14, 5.546, 10.036], [9.029, 7.041, 8.542], [10.364, 6.546, 6.011], [6.956, 3.012, 5.805], [6.589, 1.735, 8.465], [8.534, 3.008, 5.408], [9.867, 3.431, 6.216], [0.5, 3.95, 10.004], [5.574, 7.865, 11.068], [7.341, 9.453, 5.542], [5.755, 7.944, 23.685], [8.148, 9.693, 21.678], [2.948, 0.944, 23.632], [10.258, 2.739, 19.188], [5.426, 2.694, 21.874], [9.565, 0.94, 22.163], [5.755, 0.944, 23.685], [2.898, 9.695, 21.676], [4.943, 9.579, 16.453], [6.823, 7.459, 19.489], [9.597, 4.559, 20.077], [6.787, 2.784, 19.623], [6.882, 6.268, 16.105], [6.899, 9.693, 23.262], [6.845, 4.892, 19.551], [8.474, 6.177, 19.39], [4.313, 7.944, 22.158], [-0.018, 9.146, 17.157], [6.768, 9.578, 19.756], [5.298, 2.658, 18.31], [10.213, 0.862, 19.956], [5.426, 6.193, 21.873], [2.897, 2.695, 21.676], [0.506, 0.941, 23.688], [2.897, 6.197, 21.676], [0.978, 5.234, 16.426], [8.196, 4.445, 23.637], [1.511, 5.996, 19.803], [1.651, 6.191, 23.263], [5.755, 4.445, 23.687], [0.176, 9.692, 21.875], [3.056, 6.236, 18.712], [6.9, 6.193, 23.264], [1.651, 2.692, 23.263], [3.99, 8.233, 15.109], [6.9, 2.693, 23.264], [0.505, 4.442, 23.691], [2.946, 4.444, 23.631], [9.328, 7.97, 20.135], [8.463, 6.045, 17.328], [8.147, 2.695, 21.679], [-0.116, 6.94, 16.552], [6.588, 8.331, 16.367], [2.947, 7.944, 23.634], [9.563, 7.942, 22.164], [4.314, 4.445, 22.159], [8.27, 9.866, 18.552], [4.343, 4.399, 20.095], [1.572, 3.991, 19.507], [10.263, 9.45, 19.182], [0.175, 6.192, 21.876], [1.499, 8.557, 19.652], [8.386, 2.58, 18.58], [6.348, 0.563, 16.103], [0.175, 2.692, 21.878], [3.377, 2.945, 19.055], [8.955, 7.658, 15.324], [3.206, 0.993, 19.535], [0.507, 7.942, 23.688], [1.652, 9.69, 23.262], [9.563, 4.441, 22.164], [3.685, 0.587, 15.888], [8.196, 7.944, 23.638], [8.197, 0.942, 23.636], [6.417, 0.947, 20.303], [3.266, 9.475, 19.324], [4.315, 0.945, 22.16], [5.186, 6.184, 19.338], [5.426, 9.695, 21.872], [3.043, 8.939, 17.399], [8.147, 6.196, 21.678], [4.368, 7.962, 20.135], [8.187, 9.827, 16.286], [10.016, 2.874, 12.133], [0.469, 0.404, 12.151], [5.051, 2.465, 15.965], [5.878, 4.871, 13.126], [7.693, 9.608, 13.901], [6.817, 6.691, 14.105], [1.917, 9.8, 15.6], [1.461, 3.537, 16.439], [1.978, 3.931, 12.312], [2.962, 7.407, 13.31], [3.123, 3.54, 17.118], [3.128, 6.38, 16.455], [0.098, 6.57, 18.557], [0.55, 2.421, 17.435], [5.287, 6.157, 17.343], [5.241, 9.751, 18.479], [6.316, 4.442, 15.336], [4.216, 3.154, 13.806], [8.069, 7.843, 13.83]]}, "notes_on_the_results": {"known_limit": "Where our DFT code holds a lanthanide's 4f shell in the core, it uses pslibrary's PAW files with an added f projector. That projector was set by agreement with VASP, so a repeat in VASP isn't wholly independent. "}, "run_times": ["melt and quench of 2 cells with the learned potential PET-MAD, 64 runs (164 atoms): 2,030 to 4,439 s each on 4 vCPUs (AMD EPYC, Intel Xeon).", "r²SCAN relaxation in our DFT code, 128 runs (164 atoms): 111 to 1,265 s each on 16 vCPUs (AMD EPYC, Intel Xeon).", "HSE06 single point in our DFT code, 4 runs (164 atoms): 467 to 897 s each on 16 vCPUs (AMD EPYC, Intel Xeon)."]}